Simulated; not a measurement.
{"property": "core-level binding energies and their shifts (XPS)", "surface": "bare Ge(100), with buckled dimers (p(2×2))", "species": "Hhfac (hexafluoroacetylacetone (enol)), adsorbed whole. 1 of its O is bonded to 1 Ge of the surface; 1 of its C is bonded to 1 Ge of the surface.", "structure_from": "r²SCAN+rVV10 in our DFT code relaxed it, after a search with a learned potential. It's the lowest structure found in which the adsorbate stays whole, and its reactions, which may lead lower, weren't searched for. In that functional it lies at -1.87 eV from the clean slab and the free adsorbate.", "series": ["Core levels after adsorption of the β-diketones on bare Ge(100), with buckled dimers (p(2×2)), changing the end groups", "Core levels after adsorption of Hhfac on the bare (100) faces of group IV, changing the crystal", "Core levels after adsorption of Hhfac on Ge(100), changing how the surface is ended"], "slab": "The slab was cut from the bulk crystal, with 7 atomic layers and an H-capped back. The lowest 2 layers and their H are held. Here its cell has 56 Ge, 18 H, 2 O, 5 C and 6 F in all, on 1.28 nm², which makes 0.78 of the added species per nm². The p(2×2) buckling stands in for the real face's closely related c(4×2).", "definition": "A binding energy is the energy that takes one electron out of that atom's core shell, with the other electrons relaxed and the nuclei held, as in the main line of an X-ray photoelectron spectrum (XPS). It counts from the clean face's vacuum level, with the substrate's own lines held where they are on the clean face, as spectra are aligned in practice. A measured spectrum counts from the sample's Fermi level, and so lies several eV lower, so it's the distances between the lines here, the substrate's included, that compare with one. A shift is this line less the other, so that a positive one is a higher binding energy. Its initial-state part is the change in the depth of the shell's Kohn–Sham level without a hole, and its final-state part is the rest, which is negative where the hole is better screened. Satellites, multiplets and vibrations are left out.", "method": "Plane-wave PAW DFT in VASP 6.6.1, in r²SCAN, HSE06 and PBEsol, all on that one structure, with a cutoff of 450 eV, real-space projectors, Gaussian smearing of 0.05 eV, a shifted 2×2 mesh, and the Coulomb kernel cut off across the vacuum. The PAW files are Ge_d, H, O, C and F. Each energy is the difference of two self-consistent total energies, with and without the hole (ΔSCF). The hole is spherical and has no spin, and the rest of the core is frozen. The runs have no spin. The electron leaves the slab. Our own classical correction turns the thin slab, with a hole in every cell, into a thick solid with one hole. It treats the hole as a charge in a layered dielectric (after Komsa and Pasquarello, Phys. Rev. Lett. 110, 095505, 2013), whose permittivity is the slab's own answer to a field in r²SCAN. With a hole the bands' fillings are held, with few or no empty bands, so VASP's warnings of too few bands and of their order are expected. The energy is minimised until a step gains under 3 meV, or for at most 16 steps (twice, if those still gain over 30), in PBEsol from the ground state's orbitals, and then in each other functional from the last one's. That aims at the state which grows out of the ground state, though where the hole pulls an empty level down, electrons can drift into it. Ge's 3d shell is in the valence, so a hole in its 3p shell stands in for one in 3d. HSE06 took one point of that mesh, plus r²SCAN's change from there to the whole mesh. Charges are Bader's, from critic2, and count the hole's own. They're only a rough guide to a shift, since a hole makes its atom's basin swell, and the border between two atoms of one element moves easily. So a species' gain of Bader electrons overstates what the hole draws from the slab, most of all where its atom is bonded to the surface. A bond here is a distance within about 0.4 Å of the sum of two covalent radii.", "scale": "The calculation gives only differences, so each functional is made to match one measured line of each element, which no shift depends on: O 1s at 539.9 eV in H2O gas (as given by Ozaki et al., 2016); C 1s at 290.84 eV in CH4 gas (as given by Wang and Chong, 2025); F 1s at 694.31 eV in HF gas (as given by Beach, 1985); Ge 3d5/2 at 36.85 eV in GeH4 gas (our estimate from the unresolved doublet's 36.9 eV in Perry and Jolly, 1973, on a later calibration).", "known_errors": "Our lab check was on bare and ended faces of Si, Ge, diamond and SiC, small organic molecules on Si and Ge, and bare III–V faces. r²SCAN missed 31 measured shifts between two lines of one element in one sample by 0.12 eV on average, or 25% of their mean size (HSE06 by 0.12 eV and PBEsol by 0.14 eV), and by 0.6 at most, and had the right sign in 24 of the 25 of 0.2 eV or more. It missed 6 distances between lines of unlike elements by 0.17 eV on average, or 0.06% (HSE06 by 0.16 eV and PBEsol by 0.24 eV), and by 0.3 at most. In a change of those from one species or surface to another it missed by 0.23 eV, or 25% of the changes' mean size. That met our own marks. It had no case like this one, with such a species on this sort of substrate, so these values' errors may be larger. On the molecules by which we chose the PAW files, r²SCAN's shifts differed on average from those of all-electron PySCF, whose whole core relaxes, by 0.03 eV for O (2%; 8 molecules; 0.05 eV in the final-state part alone), 0.05 eV for C (1%; 10 molecules; 0.03 eV in the final-state part alone), 0.03 eV for F (3%; 8 molecules; 0.01 eV in the final-state part alone) and 0.04 eV for Ge (1%; 5 molecules; 0.10 eV in the final-state part alone). In tests on a few insulators and semiconductors, a line moved by 0.03 eV on average and 0.16 at most with the holes twice as far apart, at the same coverage (21 holes, in PBEsol); by 0.03 eV on average and 0.10 at most with a thicker slab (9 holes, in PBEsol); by 0.01 eV on average and 0.08 at most with a finer k-mesh (15 holes, in PBEsol); by 0.03 eV on average and 0.13 at most with a cutoff of 600 eV and exact projectors (9 holes, in r²SCAN). No shift of a surface species from a free molecule was checked against measurements, and such a one also has the error of the face's vacuum level. The lines are for this coverage, and include the field of the species in the other cells. In three PBEsol tests outside metals, a quarter of the coverage moved a line by 0.14 to 0.37 eV, or 14 to 27% of the species' change to the vacuum level. A line also depends on its structure: bonds 0.02 Å shorter moved one molecule's Hf 4f by 0.22 eV.", "substrate": {"about": "Its own lines are of a hole on one atom near the clean slab's middle, which is only 4 Å under its outermost atoms, moved by their initial-state shifts to the mean of that element's atoms there.", "binding_energy_eV": {"Ge 3d5/2": {"r²SCAN": 33.8, "HSE06": 33.82, "PBEsol": 33.82}}, "standard_deviation_of_those_atoms'_levels_in_r²SCAN_eV": {"Ge": 0.07}, "electronic_permittivity_in_the_slab's_middle_in_r²SCAN": 15.8, "change_of_the_vacuum_level_from_the_clean_face's_in_r²SCAN_eV": 0.41}, "lines": [{"line": "O 1s", "atom": "O1", "which_is": "O in Hhfac, bonded to C, and to Ge of the surface", "atoms_like_it_with_itself": 1, "bond_lengths_ang": {"C": [1.35], "surface Ge": [1.89]}, "hydrogen_bonds": ["accepted from O, 2.11 Å from the H"], "height_over_the_clean_face's_outermost_heavy_atom_ang": 1.3, "binding_energy_eV": {"r²SCAN": 536.53, "HSE06": 536.47, "PBEsol": 536.55}, "shifts": [{"from": "free Hhfac's O bonded to C", "eV": {"HSE06": -2.44, "PBEsol": -2.39}, "initial-state_part_in_r²SCAN_eV": -0.27, "final-state_part_in_r²SCAN_eV": -2.1}], "in_r²SCAN": {"bader_charge_without_and_with_the_hole_e": [-1.2, -0.73], "species'_gain_of_bader_electrons_with_the_hole": 0.35, "correction_for_the_hole's_images_already_included_eV": 2.5}}, {"line": "C 1s", "atom": "C2", "which_is": "C in Hhfac, bonded to O and 2 C, and to Ge of the surface", "atoms_like_it_with_itself": 1, "bond_lengths_ang": {"O": [1.42], "C": [1.49, 1.52], "surface Ge": [2.06]}, "height_over_the_clean_face's_outermost_heavy_atom_ang": 1.5, "binding_energy_eV": {"r²SCAN": 290.85, "HSE06": 290.92, "PBEsol": 290.88}, "shifts": [{"from": "free Hhfac's C bonded to O and 2 C (the one at 294.33 eV in r²SCAN, 1.31, 1.36 and 1.52 Å from its heavy neighbours)", "eV": {"r²SCAN": -3.48, "HSE06": -3.57, "PBEsol": -3.38}, "initial-state_part_in_r²SCAN_eV": -1.19, "final-state_part_in_r²SCAN_eV": -2.29}], "in_r²SCAN": {"bader_charge_without_and_with_the_hole_e": [0.33, -0.57], "species'_gain_of_bader_electrons_with_the_hole": 0.49, "correction_for_the_hole's_images_already_included_eV": 2.52}}, {"line": "F 1s", "atom": "F3", "which_is": "F in Hhfac, bonded to C", "atoms_like_it_with_itself": 6, "bond_lengths_ang": {"C": [1.34]}, "height_over_the_clean_face's_outermost_heavy_atom_ang": 1.5, "binding_energy_eV": {"r²SCAN": 692.26, "HSE06": 692.24, "PBEsol": 692.19}, "shifts": [{"from": "free Hhfac's F bonded to C (the mean of 6 such atoms, at 694.49 eV in r²SCAN, which lie from 694.41 to 694.63)", "eV": {"r²SCAN": -2.23, "HSE06": -2.3, "PBEsol": -2.26}, "initial-state_part_in_r²SCAN_eV": -0.6, "final-state_part_in_r²SCAN_eV": -1.63}], "in_r²SCAN": {"bader_charge_without_and_with_the_hole_e": [-0.68, 0.05], "species'_gain_of_bader_electrons_with_the_hole": 0.16, "range_of_the_like_atoms'_initial-state_shifts_from_this_one_eV": [-0.1, 0.16], "correction_for_the_hole's_images_already_included_eV": 2.67}}, {"line": "O 1s", "atom": "O4", "which_is": "O in Hhfac, bonded to H and C", "atoms_like_it_with_itself": 1, "bond_lengths_ang": {"H": [0.97], "C": [1.42]}, "hydrogen_bonds": ["donated to O, 2.11 Å from the H"], "height_over_the_clean_face's_outermost_heavy_atom_ang": 1.8, "binding_energy_eV": {"r²SCAN": 537.27, "HSE06": 537.24, "PBEsol": 537.25}, "shifts": [{"from": "free Hhfac's O bonded to H and C", "eV": {"r²SCAN": -3.16, "HSE06": -3.18, "PBEsol": -3.14}, "initial-state_part_in_r²SCAN_eV": -1.41, "final-state_part_in_r²SCAN_eV": -1.75}], "in_r²SCAN": {"bader_charge_without_and_with_the_hole_e": [-1.16, -0.71], "species'_gain_of_bader_electrons_with_the_hole": 0.32, "correction_for_the_hole's_images_already_included_eV": 2.58}}, {"line": "C 1s", "atom": "C5", "which_is": "C in Hhfac, bonded to 2 C and O", "atoms_like_it_with_itself": 1, "bond_lengths_ang": {"C": [1.34, 1.51], "O": [1.35]}, "height_over_the_clean_face's_outermost_heavy_atom_ang": 1.9, "doubt": "Its energy was slow to settle, probably as electrons drifted into a level that the hole pulls down. So every functional's value may include some or all of that transfer, and a measured line may be split, or lie higher. ", "binding_energy_eV": {"r²SCAN": 290.92, "HSE06": 291.0, "PBEsol": 290.89}, "shifts": [{"from": "free Hhfac's C bonded to O and 2 C (the one at 294.47 eV in r²SCAN, 1.23, 1.43 and 1.54 Å from its heavy neighbours)", "eV": {"r²SCAN": -3.55, "HSE06": -3.73, "PBEsol": -3.47}, "initial-state_part_in_r²SCAN_eV": -1.32, "final-state_part_in_r²SCAN_eV": -2.23}], "in_r²SCAN": {"bader_charge_without_and_with_the_hole_e": [0.62, -0.58], "species'_gain_of_bader_electrons_with_the_hole": 0.36, "correction_for_the_hole's_images_already_included_eV": 2.63}}, {"line": "C 1s", "atom": "C6", "which_is": "C in Hhfac, bonded to 3 F and C", "atoms_like_it_with_itself": 2, "bond_lengths_ang": {"F": [1.34, 1.34, 1.35], "C": [1.52]}, "height_over_the_clean_face's_outermost_heavy_atom_ang": 2.0, "doubt": "Its energy was slow to settle, probably as electrons drifted into a level that the hole pulls down. So every functional's value may include some or all of that transfer, and a measured line may be split, or lie higher. ", "binding_energy_eV": {"r²SCAN": 296.51, "HSE06": 296.73, "PBEsol": 296.29}, "shifts": [{"from": "free Hhfac's C bonded to 3 F and C (the one at 299.11 eV in r²SCAN, 1.34, 1.34, 1.34 and 1.52 Å from its heavy neighbours)", "eV": {"r²SCAN": -2.6, "HSE06": -2.63, "PBEsol": -2.6}, "initial-state_part_in_r²SCAN_eV": -0.83, "final-state_part_in_r²SCAN_eV": -1.77}], "in_r²SCAN": {"bader_charge_without_and_with_the_hole_e": [1.82, 0.83], "species'_gain_of_bader_electrons_with_the_hole": 0.27, "range_of_the_like_atoms'_initial-state_shifts_from_this_one_eV": [0.0, 0.15], "correction_for_the_hole's_images_already_included_eV": 2.67}}, {"line": "C 1s", "atom": "C7", "which_is": "C in Hhfac, bonded to H and 2 C", "atoms_like_it_with_itself": 1, "bond_lengths_ang": {"H": [1.08], "C": [1.34, 1.49]}, "height_over_the_clean_face's_outermost_heavy_atom_ang": 2.1, "binding_energy_eV": {"r²SCAN": 289.31, "HSE06": 289.38, "PBEsol": 289.31}, "shifts": [{"from": "free Hhfac's C bonded to H and 2 C", "eV": {"r²SCAN": -2.48, "HSE06": -2.46, "PBEsol": -2.5}, "initial-state_part_in_r²SCAN_eV": -0.43, "final-state_part_in_r²SCAN_eV": -2.05}], "in_r²SCAN": {"bader_charge_without_and_with_the_hole_e": [-0.07, -1.21], "species'_gain_of_bader_electrons_with_the_hole": 0.32, "correction_for_the_hole's_images_already_included_eV": 2.63}}, {"line": "Ge 3d5/2", "atom": "Ge8", "which_is": "surface Ge bonded to 3 Ge, and to O of the species", "atoms_like_it_with_itself": 1, "bond_lengths_ang": {"Ge": [2.45, 2.45, 2.48], "species O": [1.89]}, "height_over_the_clean_face's_outermost_heavy_atom_ang": -0.6, "binding_energy_eV": {"r²SCAN": 34.48, "HSE06": 34.55, "PBEsol": 34.43}, "shifts": [{"from": "the substrate's own line", "eV": {"r²SCAN": 0.68, "HSE06": 0.73, "PBEsol": 0.61}, "initial-state_part_in_r²SCAN_eV": 0.46, "final-state_part_in_r²SCAN_eV": 0.22}], "in_r²SCAN": {"bader_charge_without_and_with_the_hole_e": [0.52, 0.3], "correction_for_the_hole's_images_already_included_eV": 2.28}}, {"line": "Ge 3d5/2", "atom": "Ge9", "which_is": "surface Ge bonded to 3 Ge, and to C of the species", "atoms_like_it_with_itself": 1, "bond_lengths_ang": {"Ge": [2.45, 2.45, 2.48], "species C": [2.06]}, "height_over_the_clean_face's_outermost_heavy_atom_ang": -0.5, "binding_energy_eV": {"r²SCAN": 33.79, "HSE06": 33.86, "PBEsol": 33.81}, "shifts": [{"from": "the substrate's own line", "eV": {"r²SCAN": -0.01, "HSE06": 0.04, "PBEsol": -0.01}, "initial-state_part_in_r²SCAN_eV": -0.15, "final-state_part_in_r²SCAN_eV": 0.14}], "in_r²SCAN": {"bader_charge_without_and_with_the_hole_e": [0.3, -0.02], "correction_for_the_hole's_images_already_included_eV": 2.3}}], "agreement_of_the_functionals": {"shifts_whose_sign_they_agree_on": 8, "shifts_whose_sign_they_disagree_on": 0, "other_shifts_within_0.1_eV_of_zero_in_one_or_more": 1, "their_mean_span": "0.09 eV, or 4% of the shifts' mean size"}, "clean_face's_top_atoms'_binding_energies_in_r²SCAN_eV": ["Ge bonded to 3 Ge, 0.0 Å deep: 33.29", "Ge bonded to 4 Ge, 1.6 Å deep: 33.65", "Ge bonded to 3 Ge, 0.8 Å deep: 33.86"], "structure": {"about": "In Å, with z along the outward normal. The atoms with lines are numbered, and the rest of the species and the slab's nearest atoms follow.", "cell_ang": [[11.313, 0.0, 0.0], [0.0, 11.313, 0.0], [0.0, 0.0, 24.0]], "atoms": ["O1 0.00 0.00 0.00", "C2 2.18 -1.88 0.27", "F3 4.39 -2.73 0.26", "O4 2.73 -0.61 0.59", "C5 -0.14 -1.16 0.68", "C6 3.16 -2.92 0.78", "C7 0.81 -2.09 0.82", "Ge8 0.32 -0.22 -1.85", "Ge9 2.08 -1.97 -1.79", "F 2.75 -4.16 0.43", "F 3.28 -2.90 2.11", "C -1.51 -1.31 1.30", "F -1.64 -2.46 1.97", "F -1.76 -0.30 2.15", "F -2.48 -1.28 0.36", "H 0.60 -3.00 1.36", "H 2.00 0.01 0.67", "Ge -1.66 -1.09 -2.99", "Ge 0.97 -3.86 -2.87", "Ge 3.98 -0.85 -2.85", "Ge 1.20 1.80 -2.90", "Ge -2.43 -3.20 -2.04", "Ge 5.00 0.78 -1.20", "Ge -0.68 -4.85 -1.22", "Ge -0.24 -2.46 -4.49", "Ge 2.60 0.40 -4.45"]}, "run_times": ["the ground state of a slab in VASP, in PBEsol and then r²SCAN, with its answer to a field (87 atoms): 1,605 s on 16 vCPUs (AMD EPYC).", "the ground state of a slab in VASP, in PBEsol and then r²SCAN and then HSE06 (87 atoms): 2,675 s on 16 vCPUs (AMD EPYC).", "a core hole of a slab in VASP, in PBEsol and then r²SCAN, 9 runs (87 atoms): 510 to 962 s each on 16 vCPUs (AMD EPYC, Intel Xeon).", "a core hole of a slab in VASP, in PBEsol and then r²SCAN and then HSE06, 9 runs (87 atoms): 1,329 to 2,480 s each on 16 vCPUs (AMD EPYC, Intel Xeon)."]}